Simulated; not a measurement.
{"property": "adsorption energy", "adsorbate": "CH2", "adsorbate_name": "methylene", "adsorbate_formula": "CH2", "surface": "bare monoclinic HfO₂(-111)", "series": ["Adsorption of CHx on bare monoclinic HfO₂(-111), changing the number of H", "Adsorption of CH2 on bare oxides, changing the oxide", "Adsorption of CH2 on monoclinic HfO₂(-111), changing how the surface is ended"], "definition": "The energy of the slab with one adsorbate, less those of the relaxed clean slab and the free adsorbate, so that a negative one means binding. It has no zero-point, thermal or spin–orbit term.", "method": "Plane-wave PAW DFT in our DFT code, with a dipole correction and Gaussian smearing of 0.01 eV, extrapolated to none. r²SCAN+rVV10 relaxed the slabs at a cutoff of 570 eV with the Γ point. rev-vdW-DF2, RPBE-D3, HSE06-D3 and ωB97M-V are self-consistent single points on those structures, at 510 eV (570 for ωB97M-V). D3 is the dftd3 library's, with zero damping for RPBE and Becke–Johnson damping for HSE06. VASP 6.6.1 repeated the main single points at 600 eV, from two starts of the spins and with a free moment. The free adsorbate is in a box, at Γ. Our DFT code's cutoffs are the middle of a smooth edge, and its single points have its search for lower electronic states. The slab's runs have no spin, and that with the adsorbate was tested for a magnetic state.", "slab": "The slab was cut from the bulk crystal, with 3 trilayers, of which the lowest is held. Its back is bare and relaxed. Its cell has 72 O and 36 Hf, and one adsorbate on one side, which is 0.76 per nm².", "search": "The learned potential PET-MAD with D3 proposed poses from 80 starts and 24 further moves. DFT took a few steps in 20 trials, starting with 0 or 2 unpaired electrons, and went on to relax 2. The search was for the whole molecule, and didn't look for its reactions, whose products may lie much lower. Starts were put in contact, so a barrier may lie between the gas and a structure here.", "known_errors": "Against 25 measured energies of small molecules on bare MgO, TiO₂ and ZnO, r²SCAN+rVV10 passed our check. It missed them by 0.12 eV on average (20% of their mean), always binding too strongly, and changes between like cases by 0.08 eV (23%). The other methods' errors in the energies were 9% in rev-vdW-DF2, 17% in RPBE-D3, 24% in HSE06-D3 and 19% in ωB97M-V. None of those adsorbates was a radical or a reactive fragment, so this case counts as unchecked. In 76 adsorptions of molecules on silicon and, less often, its oxide and nitride, mostly weak ones, the mean differences from our values corrected to CCSD(T) were 8% (0.05 eV) for r²SCAN+rVV10, 10% for rev-vdW-DF2, 12% for ωB97M-V, 15% for RPBE-D3 and 17% for HSE06-D3. In 70 random cases, two searches that were at least as thorough as this one differed by over 0.05 eV in five (by up to 1.2 eV, or about 50%), and in a sixth only one of them found a minimum with the molecule whole. So a lower structure is missed in a few per cent or more. In 25 cases, 1.3 to 2 times the area moved the energy by 0.02 eV on average (1%), and 0.19 at most. In 27 cases on nine crystalline faces, a slab half as thick again moved it by 0.01 eV on average (1%) and 0.08 at most, but on rutile TiO₂(110) the thickness moved it by up to 0.3 eV (12%).", "adsorption_energy_eV": {"r²SCAN+rVV10": -3.01, "rev-vdW-DF2": -3.17, "RPBE-D3": -2.99, "HSE06-D3": -3.26, "ωB97M-V": -3.25, "r²SCAN+rVV10 in VASP": -3.02}, "agreement": "The 5 functionals agree on the sign. They span 0.27 eV, or 9% of r²SCAN+rVV10's value.", "in_r²SCAN+rVV10": {"geometry": {"about": "A bond here is a distance within 0.4 Å of the sum of two covalent radii, or 0.3 Å with H.", "binding": "Its C is bonded to 1 Hf and 1 O of the surface. Within the slab 1 Hf–O bond opened.", "bonds_to_the_surface": {"adsorbate C (which had bonds to 2 H) to surface Hf (which had bonds to 6 O)": {"ang": [2.3], "bond_index_ICOBI": [0.67]}, "adsorbate C (which had bonds to 2 H) to surface O (which had bonds to 3 Hf)": {"ang": [1.49], "bond_index_ICOBI": [0.88]}}, "height_of_its_lowest_C_over_the_outermost_O_ang": 0.57, "its_most_changed_bonds_free_and_adsorbed_ang": {"C–H": [[1.078, 1.097], [1.078, 1.093]]}, "angles_free_and_adsorbed_deg": {"at its bonded C": [[134.1], [107.3]]}, "largest_move_in_the_slab_but_for_H_ang": {"O": 0.65}, "shortest_distance_to_its_periodic_images_ang": 10.21}, "parts_of_the_energy_eV": {"straining_the_slab": 0.95, "straining_the_adsorbate": 0.31, "joining_the_two_in_those_shapes": -4.27}, "rVV10's_term_within_the_whole_eV": -0.13, "bader_charges_e": {"net_on_the_adsorbate's_atoms": -0.04, "at_its_closest_bonds_before_and_after": {"surface Hf (which had bonds to 6 O)": [2.69, 2.61], "adsorbate C (which had bonds to 2 H)": [-0.17, -0.04], "surface O (which had bonds to 3 Hf)": [-1.39, -1.25]}}, "dipole_of_the_free_adsorbate_debye": 0.57, "shift_of_the_vacuum_level_on_adsorption_eV": -0.01, "moments_muB": {"free_adsorbate": 2.0, "clean_slab": 0.0, "slab_with_the_adsorbate": 0.0, "of_which_on_the_adsorbate_by_hirshfeld": 0.0}, "vibrations": {"about": "Harmonic and unscaled. The slab is fixed but for atoms bonded to the adsorbate (unless 6.5 or more times as heavy as their partner), so some modes are partly the slab's. The zero-point change is with all of it fixed. The adsorbed list has only modes with over 12% of their kinetic energy on the adsorbate. Modes against the surface are rough, and those under 100 cm⁻¹ aren't listed.", "free_per_cm": [3366, 3133, 1058], "adsorbed_per_cm": [3062, 2982, 1449, 1231, 1202, 872, 540, 451, 434, 334, 192], "change_of_zero_point_energy_on_adsorption_eV": 0.26}, "other_relaxed_structures": [{"binding": "Its C is bonded to 1 Hf and 1 O of the surface.", "closest_bonds": ["adsorbate C (which had bonds to 2 H) to surface Hf (which had bonds to 6 O), 2.21 Å", "adsorbate C (which had bonds to 2 H) to surface O (which had bonds to 2 Hf), 1.45 Å"], "energy_from_the_same_zero_eV": -2.95}], "structure": {"about": "In Å, from the slab's nearest atom, with z along the outward normal.", "cell_ang": [[11.87, 0.0, 0.0], [-4.945, 11.033, 0.0], [0.0, 0.0, 26.0]], "adsorbate": ["C 0.37 -1.23 0.76", "H -0.50 -1.50 1.38", "H 1.17 -0.95 1.44"], "nearest_atoms_of_the_slab": ["O 0.00 0.00 0.00", "Hf 0.89 -2.76 -0.88", "O 2.89 0.52 0.18", "O -1.11 -2.02 -1.64", "Hf -1.71 -0.03 -1.23", "O 2.86 -2.02 -0.96", "O -0.38 -4.25 -0.25", "Hf 1.43 1.49 -0.71", "O -3.31 -3.15 0.19", "O -3.58 -0.58 -0.69", "O 2.12 -4.40 -0.68"]}}, "orbital_levels_from_the_vacuum_eV": {"about": "A thin slab's edges differ from a thick crystal's, and may be those of either face. An empty level within 1.2 eV of the vacuum is left out.", "r²SCAN+rVV10": {"clean_slab_over_the_whole_zone": {"highest_filled": -6.84, "lowest_empty": -2.36}, "free_adsorbate": {"highest_filled": -6.16, "lowest_empty": -2.29}, "clean_slab_on_the_mesh": {"highest_filled": -6.86, "lowest_empty": -2.3}, "with_the_adsorbate_on_the_mesh": {"highest_filled": -5.75, "lowest_empty": -2.32, "shares_of_those_on_the_adsorbate": [0.55, 0.0]}}, "HSE06": {"clean_slab_over_the_whole_zone": {"highest_filled": -7.52, "lowest_empty": -1.91}, "free_adsorbate": {"highest_filled": -6.78, "lowest_empty": -2.32}, "with_the_adsorbate_on_the_mesh": {"highest_filled": -6.34, "lowest_empty": -1.88, "shares_of_those_on_the_adsorbate": [0.57, 0.0]}}}, "runs_below": "They are those on the slab with its adsorbate, and any that ran out of memory. The references' had like inputs, and are left out with their warnings. The first steps were stopped after six on purpose, which our DFT code can call a failure.", "run_times": ["search for poses with the learned potential PET-MAD-S 1.6.0 and D3 (111 atoms): 844 s on 16 vCPUs (AMD EPYC).", "r²SCAN+rVV10 first steps from several poses in our DFT code, 5 runs (111 atoms): 517 to 1,534 s each on 8 vCPUs (AMD EPYC, Intel Xeon).", "r²SCAN+rVV10 forces at displaced structures, for vibrations, in our DFT code (111 atoms): 1,257 s on 8 vCPUs (Intel Xeon).", "r²SCAN+rVV10 single point in our DFT code, 2 runs (111 atoms): 240 to 326 s each on 8 vCPUs (AMD EPYC).", "rev-vdW-DF2 and RPBE single points in our DFT code (111 atoms): 87 s on 8 vCPUs (Intel Xeon).", "HSE06 single point in our DFT code (111 atoms): 1,377 s on 8 vCPUs (Intel Xeon).", "run in our DFT code that needed more memory: 1,169 s on 8 vCPUs (AMD EPYC).", "ωB97M-V single point in our DFT code (111 atoms): 2,088 s on 16 vCPUs (Intel Xeon)."]}